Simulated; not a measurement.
{"formula": "RbK2AlP2", "space_group": "Ibam", "property": "orbital make-up of the electronic states", "method": {"name": "r²SCAN+rVV10, with Löwdin's projections of the states", "program": "our DFT code", "known_error": "In our tests on 61 crystals, our DFT code and VASP agreed within 0.05 eV on a centre and 1 point on a share nine times in ten, but another choice of orbitals often changes a share by 10 to 60% of itself, and typically moves a centre by 0.1 eV, or by 0.3 for an early metal's d and 0.7 for a metal's p."}, "notes": ["Our DFT code projects the states on free atoms' orbitals, made orthogonal by Löwdin's method, and our own script averages over energy, so counts and shares are approximate.", "A shell's centre is the mean energy of the middle 80% of its filled states, over all its element's atoms, and its marks are the means around their 10% and 90% points. Its count includes its share of the bonds, so a formally empty shell has one too.", "Energies are from the valence-band top, and states are counted down to −17 eV. A shell may have gaps between its marks, so its centre is a mean and needn't be a level. Weight in a distant band can pull a mark far out, and the centre too.", "The shares of the highest filled and the lowest empty state are means over any states that are degenerate with them. Those within 0.3 eV can differ, since a flatter band nearby can outweigh that state.", "These states are calculated without spin–orbit coupling, which would split Rb 4p."], "caution": "Some of these results are doubtful; see the notes after them.", "structure": {"cell": {"a": 8.025, "b": 13.774, "c": 6.449}, "sites": [["Rb", "4a", 0, 0, 0.25], ["K", "8j", 0.193, 0.3162, 0], ["Al", "4b", 0.5, 0, 0.25], ["P", "8j", 0.1679, 0.5904, 0]], "relaxed_in": "r²SCAN+rVV10", "starting_structure": "a calculated one, made by putting other elements into a structure from the Materials Project or the Crystallography Open Database and relaxing it with the learned potential PET-OMat"}, "values": {"filled_shells": {"Rb 4p": {"electrons_per_atom": 6.0, "centre_eV": -12.4, "lower_mark_eV": -13.1, "upper_mark_eV": -11.8}, "K 3p": {"electrons_per_atom": 6.0, "centre_eV": -14.77, "lower_mark_eV": -14.9, "upper_mark_eV": -14.7}, "Al 3p": {"electrons_per_atom": 1.9, "centre_eV": null, "lower_mark_eV": null, "upper_mark_eV": -1.3}, "P 3p": {"electrons_per_atom": 4.5, "centre_eV": -1.49, "lower_mark_eV": -3.7, "upper_mark_eV": -0.4}}, "shares_within_0.3_eV_of_the_valence_band_top_percent": {"P 3p": 93, "the rest": 7}, "shares_within_0.3_eV_of_the_conduction_band_bottom_percent": {"P 3p": 9, "the rest": 90}, "shares_of_the_highest_filled_state_percent": {"P 3p": 95, "the rest": 5}, "shares_of_the_lowest_empty_state_percent": {"P 3p": 1, "the rest": 99}}, "ground_state": {"method": "r²SCAN+rVV10", "program": "our DFT code", "energy_above_hull_meV_per_atom": 23, "magnetic_order": "none"}, "notes_on_the_results": {"notes": ["Part of Al 3p lies far down, among the s bands, which pull its lower mark down to −9.9 eV, and can pull its centre too, which comes out at −4.62 eV, so neither is given as a value.", "The highest energy at which Rb 4p holds most of the states is −11.54 eV, and the next band begins 0.95 eV above that. The highest energy at which K 3p holds most of the states is −14.64 eV, and the next band begins 1.10 eV above that.", "The rest of the states lies in shells that aren't named, such as most elements' outer s, or in no orbital, as between the atoms. At the conduction-band bottom it is so large that the named shells are a poor description. Most metals' empty p shells aren't projected on, so their neighbours' counts and shares take in part of that weight.", "The remaining notes are on the crystal's structure and ground state.", "At its size, the gap in r²SCAN+rVV10 is typically 20 to 40% too narrow, by our tests, and can be under half the real one."]}, "run_times": {"this_property": ["Our DFT code, r²SCAN+rVV10 single point with density of states (12 atoms, 5×5×5 k-mesh, 10×10×10 k-mesh for the density of states): 29 s on 16 vCPUs (Intel Xeon)."]}}